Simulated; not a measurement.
{"formula": "C", "space_group": "Fd-3m", "property": "the elastic constants, and the bulk, shear and Young's moduli, in a hybrid", "method": {"name": "small strains in a hybrid, starting from the crystal as relaxed in r²SCANh", "program": "dft", "run_in": "r²SCANh", "as_run": ["The DFT code strained the relaxed crystal in r²SCANh. Its stresses are corrected for a coarse k-mesh by runs of r²SCAN."], "in_general": "The crystal is strained slightly along each independent direction, in the hybrid that relaxed it and its own magnetic order. Each cell's atoms are relaxed on a coarse k-mesh, and r²SCAN's change of stress on a fine one corrects for that, except in a magnetic or correlated insulator, or where a strain nearly closes r²SCAN's gap. The moduli are Hill's means at 0 K. The DFT code relaxes the crystal and each strained cell's atoms, and gives the stresses. Our own scripts combine them and fit the constants."}, "notes": ["The DFT code strained the relaxed crystal in r²SCANh. Its stresses are corrected for a coarse k-mesh by runs of r²SCAN."], "structure": {"origin_choice": 2, "cell": {"a": 3.552}, "sites": [["C", "8a", 0.125, 0.125, 0.125]], "relaxed_in": "r²SCANh", "starting_structure": "a measured one from the Crystallography Open Database"}, "values": {"bulk_modulus_in_GPa": 462, "shear_modulus_in_GPa": 562, "Young's_modulus_in_GPa": 1200}, "notes_on_the_results": {"notes": ["Elastic constants in GPa (atoms relaxed under strains of about 1%): C₁₁ = 1137, C₁₂ = 125, C₄₄ = 603.", "A polycrystal, by Hill's mean: bulk modulus 462 GPa, shear modulus 562 GPa, Young's modulus 1200 GPa, Poisson's ratio 0.07.", "Held at the hybrid's lattice and not its own, and with its atoms relaxed, r²SCAN gives a bulk modulus of 462 GPa and a shear modulus of 556 GPa."]}, "run_times": {"this_calculation": ["r²SCAN relaxation in a fixed cell for the elastic constants, 3 runs (2 atoms, 12×12×12 k-mesh): from 1 s (1 step) to 3 s (3 steps) on 4 vCPUs (AMD EPYC), summing to 7 s.", "r²SCANh relaxation in a fixed cell for the elastic constants, 2 runs (2 atoms, 6×6×6 k-mesh, 1 step): 2 to 5 s each on 16 vCPUs.", "r²SCAN single point for the elastic constants, 4 runs (2 atoms): from 1 s (6×6×6 k-mesh) to 1 s (12×12×12 k-mesh) on 4 vCPUs (AMD EPYC), summing to 4 s.", "Together these used 2.6 vCPU-minutes."]}}